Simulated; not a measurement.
{"formula": "Na2Ca2WO6", "space_group": "C2/m", "property": "relaxed structure and formation energy", "method": {"name": "r²SCAN", "program": "dft", "known_error": "On oxides and halides in our tests, it missed measured formation enthalpies by 0.07 eV per atom and volumes by 1% on average. Its competing phases and elements may have used any of our builds. Put on one zero, their energies agreed within 0.13 meV per atom in nine of ten, but about one magnetic run in fifty ended in another state."}, "notes": ["A learned potential took the relaxation's first steps, and DFT finished it. No distortion of lower symmetry was looked for, except any that an order of spins or orbitals brings, so the crystal may be unstable against one.", "The values with spin–orbit coupling rest on a further run, with no atom moved. All the others leave it out.", "The hull is built from a list of measured and predicted phases of these elements, in the same method. Most of those were relaxed by a learned potential and then loosely by DFT, which in a few left the potential's cell as it was.", "In our tests the cohesive energies of 22 transition metals missed by 0.4 eV per atom on average, and a compound carries its elements' errors in proportion.", "A label such as O1 counts that element's sites, in the structure's order.", "The formation energy is relative to bcc Na, fcc Ca, bcc W and O₂ molecules.", "Our list of phases has no other structure of this formula, so none was compared.", "In a wide-gap oxide of Ti, V, Nb, Ta, Mo or W, the gap in r²SCAN is typically 0 to 15% below the measured edge of absorption, by our tests."], "values": {"formation_energy_eV_per_atom": -2.615, "energy_above_hull_meV_per_atom": 60, "cohesive_energy_eV_per_atom": 5.46, "band_gap_eV": 3.91, "gap_is_direct": false, "least_direct_gap_eV": 3.96, "density_g_per_cm3": 4.39, "volume_Å3_per_atom": 13.97, "magnetic_order": "none", "formation_energy_with_spin_orbit_eV_per_atom": -2.61, "band_gap_with_spin_orbit_eV": 3.84, "least_direct_gap_with_spin_orbit_eV": 3.87, "dimensions_of_bonding": 3, "is_polar": false, "nearest_neighbours_Å": {"W–O": 1.93, "Ca–O": 2.29, "Na–O": 2.37}, "neighbours": {"Na": "6 O (2 at 2.37, 2 at 2.38 and 2 at 2.78 Å) [NaO₆ octahedron, uneven bonds, angles 71 to 104°]", "Ca": "6 O (2 at 2.29, 2 at 2.32 and 2 at 2.36 Å) [CaO₆ octahedron, angles 71 to 104°]", "W": "6 O (2 at 1.93 and 4 at 1.95 Å) [WO₆ octahedron]", "O1": "1 W at 1.93 Å, 2 Ca at 2.32 Å and 2 Na at 2.37 Å", "O2": "1 W at 1.95 Å, 2 Ca at 2.29 and 2.36 Å and 2 Na at 2.38 and 2.78 Å"}, "shortest_distances_of_other_pairs_Å": {"Na–Na": 3.11, "Ca–Ca": 3.14, "Ca–W": 3.27, "Na–W": 3.28, "Na–Ca": 3.35}, "lowest_mixture_of_other_formulas": [{"formula": "Na4WO5", "space_group": "P-1", "share_of_atoms": 0.455, "formation_energy_eV_per_atom": -2.176, "structure_is_from": "the Materials Project"}, {"formula": "Ca3WO6", "space_group": "R-3", "share_of_atoms": 0.455, "formation_energy_eV_per_atom": -3.067, "structure_is_from": "the Materials Project"}, {"formula": "CaO", "space_group": "Fm-3m", "share_of_atoms": 0.091, "formation_energy_eV_per_atom": -3.219, "structure_is_from": "the Materials Project"}], "energy_above_that_mixture_meV_per_atom": 60}, "structure": {"cell": {"a": 5.794, "b": 9.674, "c": 5.767, "beta": 108}, "sites": [["Na", "4g", 0, 0.1609, 0], ["Ca", "4h", 0, 0.3376, 0.5], ["W", "2c", 0, 0, 0.5], ["O", "4i", 0.2122, 0, 0.3002], ["O", "8j", 0.1986, 0.1454, 0.6968]], "relaxed_in": "r²SCAN", "before_relaxation": {"source": "a calculated one from the Alexandria database", "space_group": "C2/m", "cell": {"a": 5.866, "b": 9.82, "c": 5.876, "beta": 107.65}, "sites": [["Na", "4g", 0, 0.1596, 0], ["Ca", "4h", 0, 0.3372, 0.5], ["W", "2c", 0, 0, 0.5], ["O", "4i", 0.2155, 0, 0.3013], ["O", "8j", 0.198, 0.1462, 0.6957]]}}, "notes_on_the_results": {"notes": ["Through its 6 O, Na shares edges with 3 Na, 4 Ca and 2 W, and corners with 4 Ca and 2 W. Through its 6 O, Ca shares edges with 4 Na, 3 Ca and 3 W, and corners with 4 Na. Through its 6 O, W shares edges with 4 Na and 6 Ca, and corners with 4 Na.", "The Ca₃WO₆ in the mixture lies 8 meV per atom below a measured form, which is in space group P2_1/c (COD 1563081).", "No moments survive from a start with parallel spins.", "The band gap is indirect, from a point near k = (0.06, 1, −0.21) to Γ. The least direct gap lies at the zone-boundary point k = (0, 1, 0). Here k is in the reciprocal axes of the conventional cell."]}, "run_times": {"relaxation_and_ground_state": ["The learned potential PET-MAD, first guess at the structure, which DFT may not use (11 atoms): 8 s on 4 vCPUs (AMD EPYC).", "r²SCAN single point, 3 runs (11 atoms): from 7 s (36 k-points) to 21 s (256 k-points) on 4 vCPUs (Intel Xeon), summing to 43 s.", "r²SCAN relaxation (11 atoms, 63 k-points, 5 steps): 15 s on 4 vCPUs (Intel Xeon).", "r²SCAN single point with band energies (11 atoms, 63 k-points, bands at 136 k-points): 10 s on 16 vCPUs (Intel Xeon).", "r²SCAN single point with band energies (11 atoms, 63 k-points, bands at 42 k-points): 13 s on 4 vCPUs (Intel Xeon).", "r²SCAN+SOC single point with band energies (11 atoms, 36 k-points, bands at 9 k-points): 11 s on 16 vCPUs (Intel Xeon).", "Together these used 11 vCPU-minutes."]}}